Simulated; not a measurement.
{"formula": "IrPtB", "space_group": "P2_1/m", "property": "orbital make-up of the electronic states", "method": {"name": "r²SCAN, with Löwdin's projections of the states", "program": "our DFT code", "known_error": "In our tests on 61 crystals, our DFT code and VASP agreed within 0.05 eV on a centre and 1 point on a share nine times in ten, but another choice of orbitals often changes a share by 10 to 60% of itself, and typically moves a centre by 0.1 eV, or by 0.3 for an early metal's d and 0.7 for a metal's p."}, "notes": ["Our DFT code projects the states on free atoms' orbitals, made orthogonal by Löwdin's method, and our own script averages over energy, so counts and shares are approximate.", "A shell's centre is the mean energy of the middle 80% of its filled states, over all its element's atoms, and its marks are the means around their 10% and 90% points. Its count includes its share of the bonds, so a formally empty shell has one too.", "Energies are from the Fermi level, and states are counted down to −12 eV, or −17 for B 2p. A shell may have gaps between its marks, so its centre is a mean and needn't be a level. Weight in a distant band can pull a mark far out, and the centre too.", "Densities of states are of both spins, and are converged to about 5%, except beside narrow peaks and in dips. Those at the Fermi level are averaged over about 0.1 eV, so beside a steep edge they take in its tail.", "The rest of the states lies in shells that aren't named, such as most elements' outer s, or in no orbital, as between the atoms. Most metals' empty p shells aren't projected on, so their neighbours' counts and shares take in part of that weight.", "These states are calculated without spin–orbit coupling, which would split Ir 5d and Pt 5d."], "caution": "The crystal's structure or ground state is in some doubt; see the notes after the results.", "values": {"filled_shells": {"Ir 5d": {"electrons_per_atom": 7.8, "centre_eV": -3.7, "lower_mark_eV": -7.2, "upper_mark_eV": -1.1}, "Pt 5d": {"electrons_per_atom": 8.8, "centre_eV": -4.25, "lower_mark_eV": -7.2, "upper_mark_eV": -1.6}, "B 2p": {"electrons_per_atom": 2.4, "centre_eV": -5.68, "lower_mark_eV": -8.2, "upper_mark_eV": -1.9}}, "states_at_the_fermi_level_per_eV_per_atom": 0.4, "mean_states_per_eV_per_atom_in_ranges_from_the_fermi_level": {"−1.5 to 0 eV": 0.53, "−0.3 to 0 eV": 0.37, "0 to 0.3 eV": 0.42, "0 to 1.5 eV": 0.34}, "shares_at_the_fermi_level_percent": {"Ir 5d": 49, "Pt 5d": 32, "B 2p": 8, "the rest": 11}, "states_at_the_fermi_level_per_eV_per_atom_of_its_element": {"Ir 5d": 0.6, "Pt 5d": 0.39, "B 2p": 0.097}}, "structure": {"cell": {"a": 5.465, "b": 2.827, "c": 5.685, "beta": 119.48}, "sites": [["Ir", "2e", 0.25, 0.25, 0.374], ["Pt", "2e", 0.2392, 0.25, 0.8768], ["B", "2e", 0.5927, 0.25, 0.3022]], "relaxed_in": "r²SCAN", "starting_structure": "a calculated one from the Alexandria database"}, "ground_state": {"method": "r²SCAN", "program": "our DFT code", "energy_above_hull_meV_per_atom": 77, "magnetic_order": "none"}, "notes_on_the_results": {"notes": ["Within 1.5 eV of the Fermi level the density of states, per eV and atom and averaged over about 0.1 eV, is highest (0.86) at the lower end of that range. Within 1.5 eV of the Fermi level it is lowest (0.27) at +0.70 eV.", "The remaining notes are on the crystal's structure and ground state.", "The crystal lies 77 meV per atom above another structure of this formula, one from our own calculations in space group Fddd."]}, "run_times": {"this_property": ["Our DFT code, r²SCAN single point with density of states (6 atoms, 728 k-points, 4,186-point k-mesh for the density of states): 20 s on 16 vCPUs (Intel Xeon)."]}}